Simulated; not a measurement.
{"material": "amorphous SiO₂/largely crystalline HfO₂ with an oxide layer of 75% Te and 25% La", "family": "dipole layers between amorphous silica and largely crystalline hafnia", "design": {"dopant": "Te", "codopant": "La", "share": 25}, "added_cations_1e14_per_cm2": {"La": 1.81, "Te": 5.44}, "method": "Learned potentials made this structure. NEP89 quenched the two films, and PET-MAD relaxed them, and then, with every mass set to 25 u, melted the middle of the stack at 5000 K, held it at 3200 K for 4.5 ps, cooled it to 1400 K in 9 ps and then to 100 K, and relaxed it. r²SCAN at 500 eV (PAW, Γ point, dipole correction) then relaxed it for up to 12 steps, towards 0.12 eV/Å. Atoms tagged 0 stayed where the potentials put them, and those tagged 2 moved as one body. The undoped stacks' and crystalline oxides' values were calculated beforehand in the DFT code, with the same PAW files. A threshold shift is the vacuum step of a blank, which is the same stack with a layer of HfO₂, less this stack's.", "check_against_measurements": "This method missed its check: for six elements, differences between mean shifts were 0.32 V off, where 0.25 was allowed and predicting no change gives 0.44. That supports a large change's direction, and not its size. The other quantities are unchecked. No measured shift was compared for Te.", "limits": "There is no silicon channel, gate metal or fixed charge, and the layer was put at the interface by hand. The potentials have no explicit long-range electrostatics. PET-MAD's energies favour large dipoles more than r²SCAN's do, so it probably exaggerates differences between layers. The slab's free faces can set its gap. The melt's height is fixed by an assumed volume for each oxide, which the added thickness mostly repeats.", "note": "This is one small glass. Its step scatters from glass to glass by 0.6 to 1.2 V, depending on the layer, so only the mean of many is a prediction. A state's shares are as the DFT code divides it among the atoms, and another division would give other shares.", "zero_of_the_shifts": "The blank only adds HfO₂ to HfO₂, which should shift nothing, yet its vacuum step lies 0.26 ± 0.05 V from that of the stack with no layer, for an unknown cause. So the zero of these shifts is unsure by about that much, and those from the blank were mostly more negative than the measured ones.", "threshold_shift_of_all_cells_V": {"mean": -0.716, "standard_error": 0.081, "cells": 128, "mean_from_the_stack_with_no_layer": -0.451}, "r2SCAN": {"vacuum_step_hafnia_less_silica_eV": -0.554, "slab_gap_eV": 2.997, "highest_filled_state_shares": {"O": 0.95, "Si": 0.0, "Hf": 0.04, "Te": 0.01, "La": 0.0}, "lowest_empty_state_shares": {"O": 0.43, "Si": 0.05, "Hf": 0.0, "Te": 0.52, "La": 0.0}, "threshold_shift_V": -1.072, "largest_force_left_eV_per_angstrom": 0.626, "dopants": {"La": {"effective_coordination_number": 4.14, "oxygen_bond_angstrom": 2.365, "share_of_its_oxygens_on_Si": 0.38, "share_of_its_oxygens_on_Hf": 0.25}, "Te": {"effective_coordination_number": 3.14, "oxygen_bond_angstrom": 1.906, "share_of_its_oxygens_on_Si": 0.53, "share_of_its_oxygens_on_Hf": 0.26}}, "Si_O_Si_bridges": 40, "oxygens_on_one_Si": 16, "O_O_bonds": 0}, "structure_from_the_learned_potentials": {"cell_angstrom": [10.5, 10.5, 30.0], "elements": "O Si O O O O O O O O O O O Si Si Si O O Si Si O O O O Si Si O Si Si O Si O Si O O O O Si O Si Si O O O Si O O O O O Si O O O O O O O Si O Si O Si O O Si Si Si Si O O O O Hf O O O Hf O O O Hf O O Hf O O Hf Hf O O Hf O O O O Hf O O O O Hf Hf O Hf O Hf Hf O Hf O O O Hf O O Hf O O Hf O O O Hf Hf O Hf O O O O Hf Hf O O Hf O O O O O Hf O O O O Te O O O O O La O O Te La O O O Te O Te O Te O Te", "tags": "10011000111011110011001000001110011011000111110101101001111000011100110012112122211122112221111112212122222121121222112122112111221221122111222111111111111111111111111", "positions_angstrom": [[7.835, 10.008, 11.744], [8.002, 7.991, 6.114], [7.133, 3.147, 7.485], [8.754, 4.258, 10.044], [2.514, 6.432, 11.042], [8.863, 3.274, 5.577], [6.727, 7.056, 5.727], [1.797, 2.548, 8.564], [1.223, 5.557, 13.826], [5.562, 3.989, 12.392], [4.915, 5.701, 10.084], [3.029, 1.208, 6.65], [2.101, 1.293, 11.138], [8.586, 7.243, 13.453], [1.717, 2.586, 10.18], [1.834, 9.835, 15.057], [7.755, 9.486, 5.452], [6.931, 1.698, 5.228], [6.574, 2.936, 12.91], [2.976, 7.9, 11.636], [6.109, 5.636, 7.86], [7.339, 0.576, 7.588], [0.061, 2.659, 10.454], [2.779, 5.827, 8.466], [5.842, 5.8, 6.273], [6.678, 1.872, 8.355], [9.803, 2.257, 8.033], [6.895, 0.259, 6.03], [4.907, 9.207, 9.528], [1.645, 0.218, 13.653], [2.478, 4.669, 17.422], [10.271, 7.116, 8.245], [10.006, 3.238, 6.714], [1.818, 9.021, 11.748], [7.291, 8.089, 13.895], [5.298, 10.439, 6.032], [9.531, 8.189, 12.527], [6.293, 10.44, 11.828], [10.113, 4.796, 7.16], [2.876, 5.554, 6.866], [8.895, 7.682, 8.903], [7.708, 1.997, 9.664], [8.236, 3.192, 12.566], [5.713, 10.402, 10.284], [9.271, 9.383, 11.464], [1.239, 1.229, 18.716], [8.03, 8.326, 7.699], [2.645, 3.943, 10.504], [1.516, 6.285, 6.281], [5.396, 9.424, 12.679], [1.41, 0.061, 12.063], [4.183, 9.732, 8.197], [6.263, 1.421, 12.452], [0.881, 2.665, 6.065], [4.234, 6.1, 6.142], [7.796, 6.623, 9.615], [6.684, 2.919, 14.593], [3.851, 8.546, 10.484], [3.267, 5.441, 9.983], [3.01, 3.944, 6.672], [10.464, 6.344, 6.821], [6.355, 4.455, 5.458], [4.367, 0.51, 7.235], [0.97, 4.068, 17.528], [9.363, 8.784, 9.971], [6.172, 6.443, 9.245], [2.219, 2.569, 6.984], [7.271, 3.165, 5.872], [9.188, 2.729, 9.493], [5.812, 7.988, 9.05], [9.401, 7.14, 5.815], [5.075, 1.674, 8.138], [8.728, 9.748, 17.239], [9.147, 10.073, 24.344], [6.572, 8.244, 17.113], [9.083, 1.8, 19.059], [5.647, 8.61, 22.951], [9.114, 5.894, 20.505], [2.147, 0.833, 22.764], [2.148, 3.358, 22.952], [7.397, 0.867, 24.72], [5.797, 5.984, 20.648], [5.459, 6.213, 14.406], [2.775, 5.572, 18.784], [7.396, 7.491, 23.24], [3.895, 6.118, 24.712], [4.122, 4.754, 21.049], [0.318, 10.09, 18.035], [2.147, 10.075, 24.345], [3.898, 8.925, 24.772], [9.145, 0.827, 22.761], [5.395, 0.454, 20.467], [7.186, 10.013, 20.372], [9.449, 9.516, 19.454], [3.477, 10.105, 20.542], [7.473, 7.286, 21.089], [7.408, 3.228, 19.433], [3.897, 0.867, 24.715], [2.147, 8.608, 22.953], [0.635, 7.195, 21.047], [5.648, 6.084, 22.759], [4.205, 3.444, 19.48], [3.897, 2.242, 23.245], [9.147, 3.353, 22.956], [5.647, 4.827, 24.341], [7.394, 3.677, 24.771], [3.895, 7.494, 23.242], [9.074, 0.583, 20.682], [7.396, 8.925, 24.767], [2.207, 5.445, 20.762], [3.513, 7.27, 21.057], [0.398, 3.674, 24.771], [7.053, 2.92, 17.245], [5.648, 10.076, 24.344], [9.148, 8.604, 22.953], [0.394, 6.115, 24.721], [7.73, 8.519, 18.937], [2.192, 3.281, 19.971], [9.15, 6.077, 22.76], [2.01, 8.608, 20.465], [2.141, 6.082, 22.762], [3.898, 3.677, 24.77], [7.462, 1.987, 21.099], [0.195, 3.197, 19.189], [0.396, 7.488, 23.246], [8.856, 6.971, 18.872], [2.072, 1.208, 20.654], [3.255, 10.161, 15.717], [0.398, 8.924, 24.772], [7.396, 6.118, 24.712], [4.001, 1.998, 21.107], [2.146, 4.826, 24.344], [7.396, 2.24, 23.246], [7.446, 4.74, 20.907], [5.61, 1.991, 19.174], [0.397, 2.239, 23.245], [5.647, 3.359, 22.95], [0.315, 4.728, 20.624], [5.804, 4.634, 19.09], [0.205, 2.058, 21.128], [5.65, 0.833, 22.763], [9.147, 4.825, 24.344], [0.395, 0.865, 24.716], [1.674, 8.204, 14.706], [9.068, 1.631, 15.636], [5.676, 7.619, 19.37], [5.3, 8.057, 14.185], [1.641, 8.736, 18.523], [9.415, 6.758, 14.723], [3.81, 2.822, 14.66], [2.708, 5.561, 16.076], [6.572, 0.198, 15.538], [4.62, 1.567, 16.155], [8.144, 5.946, 12.468], [0.584, 10.166, 16.044], [8.35, 10.254, 15.455], [3.698, 4.771, 13.714], [3.571, 3.433, 17.536], [3.745, 7.486, 12.993], [9.013, 4.348, 18.969], [0.877, 6.543, 15.346], [0.789, 10.114, 20.915], [4.826, 8.358, 17.797], [5.073, 10.105, 18.437], [9.312, 4.575, 11.866], [10.331, 0.087, 11.67], [8.127, 3.281, 15.803]]}, "structure_after_r2SCAN": {"cell_angstrom": [10.5, 10.5, 30.0], "elements": "O Si O O O O O O O O O O O Si Si Si O O Si Si O O O O Si Si O Si Si O Si O Si O O O O Si O Si Si O O O Si O O O O O Si O O O O O O O Si O Si O Si O O Si Si Si Si O O O O Hf O O O Hf O O O Hf O O Hf O O Hf Hf O O Hf O O O O Hf O O O O Hf Hf O Hf O Hf Hf O Hf O O O Hf O O Hf O O Hf O O O Hf Hf O Hf O O O O Hf Hf O O Hf O O O O O Hf O O O O Te O O O O O La O O Te La O O O Te O Te O Te O Te", "tags": "10011000111011110011001000001110011011000111110101101001111000011100110012112122211122112221111112212122222121121222112122112111221221122111222111111111111111111111111", "positions_angstrom": [[7.764, 10.079, 11.701], [8.002, 7.991, 6.114], [7.133, 3.147, 7.485], [8.711, 4.272, 9.965], [2.513, 6.427, 11.021], [8.863, 3.274, 5.577], [6.727, 7.056, 5.727], [1.797, 2.548, 8.564], [1.171, 5.793, 13.618], [5.267, 4.012, 12.261], [4.91, 5.707, 10.06], [3.029, 1.208, 6.65], [2.045, 1.266, 11.094], [8.292, 7.193, 13.307], [1.686, 2.593, 10.176], [1.738, 9.881, 15.055], [7.755, 9.486, 5.452], [6.931, 1.698, 5.228], [6.34, 3.045, 12.83], [2.907, 7.915, 11.604], [6.109, 5.636, 7.86], [7.339, 0.576, 7.588], [0.041, 2.689, 10.449], [2.779, 5.827, 8.466], [5.842, 5.8, 6.273], [6.678, 1.872, 8.355], [9.803, 2.257, 8.033], [6.895, 0.259, 6.03], [4.882, 9.218, 9.541], [1.751, 0.22, 13.604], [1.711, 4.68, 17.359], [10.271, 7.116, 8.245], [10.006, 3.238, 6.714], [1.711, 9.002, 11.668], [7.182, 8.159, 13.948], [5.298, 10.439, 6.032], [9.351, 8.182, 12.547], [6.218, 10.504, 11.807], [10.113, 4.796, 7.16], [2.876, 5.554, 6.866], [8.895, 7.682, 8.903], [7.7, 1.994, 9.659], [7.977, 3.348, 12.459], [5.651, 10.449, 10.265], [9.189, 9.399, 11.484], [0.362, 1.318, 18.592], [8.03, 8.326, 7.699], [2.626, 3.941, 10.488], [1.516, 6.285, 6.281], [5.349, 9.455, 12.638], [1.371, 0.053, 12.044], [4.183, 9.732, 8.197], [6.171, 1.494, 12.417], [0.881, 2.665, 6.065], [4.234, 6.1, 6.142], [7.805, 6.604, 9.549], [6.419, 3.172, 14.488], [3.793, 8.568, 10.46], [3.268, 5.425, 9.982], [3.01, 3.944, 6.672], [10.464, 6.344, 6.821], [6.355, 4.455, 5.458], [4.367, 0.51, 7.235], [0.173, 4.166, 17.383], [9.328, 8.778, 9.995], [6.168, 6.45, 9.244], [2.219, 2.569, 6.984], [7.271, 3.165, 5.872], [9.18, 2.741, 9.495], [5.826, 8.007, 9.106], [9.401, 7.14, 5.815], [5.075, 1.674, 8.138], [8.479, 9.829, 16.535], [8.309, 10.15, 24.215], [5.934, 8.565, 17.158], [8.212, 2.013, 18.975], [4.809, 8.687, 22.822], [8.309, 5.966, 20.394], [1.309, 0.91, 22.635], [1.31, 3.435, 22.823], [6.56, 0.944, 24.591], [4.862, 6.107, 20.506], [5.329, 6.306, 14.434], [2.004, 5.59, 18.706], [6.558, 7.568, 23.112], [3.057, 6.195, 24.583], [3.281, 4.804, 20.97], [-0.336, 10.145, 17.756], [1.31, 10.152, 24.216], [3.06, 9.002, 24.643], [8.307, 0.904, 22.632], [4.595, 0.589, 20.379], [6.387, 10.112, 20.389], [8.509, 9.815, 19.029], [2.654, 10.183, 20.456], [6.632, 7.398, 20.938], [6.584, 3.389, 19.341], [3.059, 0.944, 24.586], [1.309, 8.685, 22.824], [-0.162, 7.256, 20.922], [4.81, 6.161, 22.63], [3.382, 3.519, 19.384], [3.059, 2.32, 23.116], [8.309, 3.43, 22.827], [4.809, 4.904, 24.212], [6.556, 3.754, 24.642], [3.058, 7.571, 23.113], [8.266, 0.704, 20.5], [6.558, 9.002, 24.638], [1.37, 5.485, 20.67], [2.73, 7.32, 20.94], [-0.44, 3.751, 24.642], [6.357, 3.185, 17.117], [4.81, 10.153, 24.215], [8.311, 8.681, 22.824], [-0.444, 6.192, 24.592], [6.888, 8.548, 19.068], [1.358, 3.336, 19.868], [8.312, 6.154, 22.631], [1.219, 8.675, 20.34], [1.303, 6.159, 22.633], [3.06, 3.754, 24.641], [6.605, 2.088, 20.978], [-0.622, 3.298, 19.052], [-0.441, 7.565, 23.117], [8.173, 7.142, 18.84], [1.228, 1.263, 20.517], [3.164, 10.041, 15.813], [-0.44, 9.001, 24.643], [6.558, 6.195, 24.583], [3.177, 2.073, 20.969], [1.309, 4.903, 24.215], [6.558, 2.317, 23.117], [6.589, 4.874, 20.77], [4.839, 2.116, 19.038], [-0.44, 2.316, 23.116], [4.809, 3.436, 22.821], [-0.521, 4.774, 20.529], [4.925, 4.771, 18.969], [-0.618, 2.126, 20.998], [4.812, 0.91, 22.634], [8.309, 4.902, 24.215], [-0.443, 0.942, 24.587], [1.532, 8.271, 14.689], [8.618, 2.064, 15.814], [4.79, 7.736, 19.221], [5.182, 8.153, 14.178], [0.919, 8.77, 18.394], [9.1, 6.212, 14.262], [3.531, 2.949, 14.67], [2.105, 5.574, 16.038], [6.211, 0.421, 15.319], [4.267, 1.683, 16.204], [7.728, 6.133, 12.105], [0.488, 10.394, 15.937], [8.003, 10.784, 15.052], [3.557, 4.846, 13.701], [2.761, 3.423, 17.446], [3.665, 7.572, 12.978], [8.206, 4.508, 18.811], [0.61, 6.626, 15.144], [-0.077, 10.153, 20.706], [4.11, 8.607, 17.599], [4.267, 10.285, 18.379], [9.014, 4.753, 11.816], [10.264, 0.077, 11.765], [7.613, 3.686, 15.882]]}, "run_times": ["melt and quench of 2 cells with the learned potential PET-MAD, 64 runs (167 atoms): 2,096 to 5,328 s each on 4 vCPUs (AMD EPYC, Intel Xeon).", "r²SCAN relaxation, 128 runs (167 atoms): 142 to 1,165 s each on 16 vCPUs (AMD EPYC, Intel Xeon).", "HSE06 single point, 4 runs (167 atoms): 651 to 1,505 s each on 16 vCPUs (AMD EPYC, Intel Xeon)."]}